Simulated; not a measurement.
{"material": "CaAg on Ge(001)", "family": "metallic compounds on silicon and germanium", "design": {"semiconductor": "Ge", "face": "(001)", "contact": "CaAg"}, "name": "CaAg on Ge(001)", "semiconductor": "Ge", "semiconductor_face": "(001)", "contact": "CaAg", "contact_structure": "relaxed from COD 1509163", "contact_space_group": "Cmcm", "spin": "none, so any magnetic order is left out", "terminating_element": null, "segregated_element": null, "method": "Periodic cells of alternating semiconductor and contact, each with two interfaces and its own orientation of the contact, which takes the strain. The learned potential PET-MAD chose each cell's endings and arrangement. Our DFT code then relaxed all but the semiconductor's middle in r²SCAN (PAW, 480 eV). A barrier joins r²SCAN's Fermi level to the bulk's HSE06 band edges through the electrostatic potential in that middle, with spin–orbit coupling in the valence edge. It and the interface energy are means of the cell's two interfaces. The interface energy is against the bulk semiconductor and the strained contact, whose strain energy is the learned potential's, at the chemical potentials given, which are in the middle of any range that is left free, and against the pure element for any added atoms. That with no reservoir has each cell at the potentials that favour it least, of those that the two crystals allow. A relaxation has settled once its forces are under 0.12 eV/Å and the next step promises under 0.03 eV, or once they are under 0.35 eV/Å and two steps have gained under 0.03 eV.", "check_against_measurements": {"summary": "This method failed its comparison with measurements on such contacts. Against published barriers of 12 compound contacts on Si and Ge, half of them sputtered nitrides and most with one reading, it was 0.30 eV off (root mean square). The difference between two contacts was 0.36 eV off, which is worse than the 0.26 eV of predicting none, and had the right sign in only 7 of 18 pairs that differ by 0.2 eV or more. Three of the nitrides, including the worst miss, had an amorphous layer at the interface, which the calculation lacks, but it fails without them too. SiGe and interface energies are unchecked. So these values are this method's, and aren't known to be a real contact's.", "properties": {}}, "known_limit": "In the comparison with measurements, six of the seven contacts on Ge whose electron barriers were calculated under 0.35 eV measure 0.49 to 0.60 eV. So a low calculated electron barrier on Ge, or a high one for holes, is probably not a real contact's.", "notes": ["every interface is clean and at 0 K; the search lets the outer 3 to 4 Å of each crystal mix, which for a reactive metal can take up most or all of the contact, as that may be only 11 Å thick", "the search is short and can miss the lowest arrangement, and the barriers have no image lowering or band bending", "the k-mesh is shifted to leave out the zone's centre, so states at a band's very edge aren't sampled; a negative barrier means that the Fermi level lies in the band, and its size is rough", "VASP supplied the band edges' small steps from the k-mesh to the true extrema, and the spin–orbit shift"], "caution": "Some of these results are doubtful; see the notes after them.", "electron_barrier_eV": 0.28, "hole_barrier_eV": 0.37, "hse06_band_gap_eV": 0.65, "interface_energy_J_per_m2": -0.9, "interface_energy_with_no_reservoir_J_per_m2": -0.6, "values_are": "means over the cells", "cells_without_a_result": 0, "barrier_standard_error_eV": 0.14, "barrier_standard_error_is": "from the 0.14 eV by which such a contact's cells usually scatter", "chemical_potentials_against_the_elements_eV": {"Ge": 0.0, "Ca": -0.31, "Ag": -0.31}, "cells": [{"contact_face": "(010)", "contact_strains_percent": [5.0, -5.6], "area_angstrom2": 112.7, "formula": "Ag24Ca38Ge128", "electron_barrier_eV": 0.28, "hole_barrier_eV": 0.37, "interface_energy_J_per_m2": -0.9, "rough_electron_barriers_at_the_semiconductors_upper_and_lower_faces_from_the_field_in_its_middle_eV": [0.34, 0.22], "k_mesh": [4, 2, 1], "largest_force_eV_per_angstrom": 0.056, "relaxation_settled": true, "thickest_mixed_layer_angstrom": 3.2, "contact_atoms": 62, "contact_atoms_over_3.6_angstrom_from_the_semiconductors": 26, "structure_from_the_learned_potential": {"lattice_angstrom": [[4.013, 8.027, 0.0], [-12.04, 4.013, 0.0], [6.351, -0.864, 40.886]], "species": ["Ag", "Ag", "Ag", "Ag", "Ag", "Ag", "Ca", "Ca", "Ca", "Ca", "Ca", "Ca", "Ge", "Ge", "Ge", "Ge", "Ge", "Ca", "Ge", "Ge", "Ge", "Ca", "Ca", "Ca", "Ca", "Ca", "Ca", "Ge", "Ge", "Ge", "Ge", "Ge", "Ge", "Ge", "Ge", "Ge", "Ge", "Ge", "Ge", "Ge", "Ge", "Ge", "Ge", "Ge", "Ge", "Ge", "Ge", "Ge", "Ge", "Ge", "Ge", "Ge", "Ge", "Ge", "Ge", "Ge", "Ge", "Ge", "Ge", "Ge", "Ge", "Ge", "Ge", "Ge", "Ge", "Ge", "Ge", "Ge", "Ge", "Ge", "Ge", "Ge", "Ge", "Ge", "Ge", "Ge", "Ge", "Ge", "Ge", "Ge", "Ge", "Ge", "Ge", "Ge", "Ge", "Ge", "Ge", "Ge", "Ge", "Ge", "Ge", "Ge", "Ge", "Ge", "Ge", "Ge", "Ge", "Ge", "Ge", "Ge", "Ge", "Ge", "Ge", "Ge", "Ge", "Ge", "Ge", "Ge", "Ge", "Ge", "Ge", "Ge", "Ge", "Ge", "Ge", "Ge", "Ge", "Ge", "Ge", "Ge", "Ge", "Ge", "Ge", "Ge", "Ge", "Ge", "Ge", "Ge", "Ge", "Ge", "Ge", "Ge", "Ge", "Ge", "Ge", "Ge", "Ge", "Ge", "Ge", "Ca", "Ca", "Ca", "Ca", "Ca", "Ca", "Ca", "Ge", "Ge", "Ge", "Ge", "Ge", "Ge", "Ge", "Ge", "Ca", "Ca", "Ca", "Ca", "Ca", "Ca", "Ag", "Ag", "Ag", "Ag", "Ag", "Ag", "Ag", "Ag", "Ag", "Ag", "Ag", "Ag", "Ca", "Ca", "Ca", "Ca", "Ca", "Ca", "Ca", "Ca", "Ca", "Ca", "Ca", "Ca", "Ag", "Ag", "Ag", "Ag", "Ag", "Ag"], "cartesian_positions_angstrom": [[-4.334, 5.898, -17.745], [-1.561, 1.952, -17.703], [-6.946, 10.039, -17.58], [-7.502, 4.03, -17.525], [1.897, 4.064, -17.464], [-0.997, 7.931, -17.391], [-1.218, 4.936, -16.649], [-3.913, 8.978, -16.623], [-7.086, 7.059, -16.437], [-10.577, 5.008, -16.439], [-4.388, 2.867, -16.408], [2.187, 7.115, -16.2], [-1.166, 2.205, -15.225], [-4.284, 5.773, -15.203], [-6.218, 10.072, -15.065], [-8.109, 3.622, -15.009], [-2.226, 7.313, -14.902], [1.447, 3.911, -14.033], [-8.326, 6.003, -13.982], [-0.025, 6.501, -13.924], [-8.293, 10.256, -13.683], [-2.312, 4.368, -13.367], [-5.4, 7.821, -13.17], [-6.154, 4.188, -12.871], [2.012, 8.601, -12.84], [-10.138, 4.089, -12.481], [-1.82, 8.094, -12.061], [-3.98, 10.074, -11.606], [0.004, 2.585, -11.51], [0.02, 5.322, -11.466], [-7.982, 9.263, -11.427], [-8.039, 6.605, -11.423], [-4.013, 2.611, -11.417], [-4.017, 5.61, -11.306], [2.037, 5.888, -10.081], [-5.931, 9.939, -10.065], [-1.991, 2.172, -9.994], [-10.071, 6.148, -9.983], [-6.068, 2.18, -9.956], [-6.036, 6.017, -9.927], [-1.972, 5.88, -9.911], [2.024, 8.024, -8.72], [-10.08, 4.0, -8.665], [-1.932, 8.059, -8.616], [-5.95, 8.037, -8.511], [2.026, 4.043, -8.445], [-6.105, 4.067, -8.43], [-1.991, 3.999, -8.365], [3.991, 8.024, -7.196], [0.063, 8.021, -7.179], [-3.932, 8.026, -7.132], [-8.139, 4.02, -7.101], [-7.973, 8.036, -7.085], [-4.058, 4.027, -7.052], [0.036, 4.014, -7.014], [0.0, 1.967, -5.682], [0.009, 6.052, -5.674], [-8.036, 6.023, -5.674], [-8.023, 10.057, -5.697], [-4.012, 1.983, -5.691], [-4.006, 6.042, -5.668], [-4.015, 10.031, -5.689], [-6.02, 10.033, -4.257], [-10.033, 6.02, -4.257], [-6.02, 2.007, -4.257], [-6.02, 6.02, -4.257], [2.007, 6.02, -4.257], [-2.007, 2.007, -4.257], [-2.007, 6.02, -4.257], [-10.033, 4.013, -2.838], [-10.033, 8.027, -2.838], [-6.02, 4.013, -2.838], [-6.02, 8.027, -2.838], [2.007, 8.027, -2.838], [-2.007, 4.013, -2.838], [-2.007, 8.027, -2.838], [-4.013, 8.027, -1.419], [-8.027, 4.013, -1.419], [0.0, 8.027, -1.419], [-4.013, 4.013, -1.419], [-8.027, 8.027, -1.419], [0.0, 0.0, -1.419], [0.0, 4.013, -1.419], [-4.013, 10.033, 0.0], [-8.027, 6.02, 0.0], [-4.013, 2.007, 0.0], [-4.013, 6.02, 0.0], [-8.027, 10.033, 0.0], [0.0, 2.007, 0.0], [0.0, 6.02, 0.0], [-2.007, 6.02, 1.419], [-6.02, 2.007, 1.419], [2.007, 6.02, 1.419], [-2.007, 2.007, 1.419], [-6.02, 6.02, 1.419], [-6.02, 10.033, 1.419], [-10.033, 6.02, 1.419], [-2.007, 8.027, 2.838], [-6.02, 4.013, 2.838], [2.007, 8.027, 2.838], [-2.007, 4.013, 2.838], [-6.02, 8.027, 2.838], [-10.033, 4.013, 2.838], [-10.033, 8.027, 2.838], [0.0, 4.013, 4.257], [0.0, 8.027, 4.257], [-8.027, 8.027, 4.257], [0.0, 0.0, 4.257], [-4.013, 4.013, 4.257], [-4.013, 8.027, 4.257], [-8.027, 4.013, 4.257], [0.013, 6.026, 5.725], [-4.024, 2.005, 5.629], [-8.088, 10.032, 5.682], [0.021, 2.0, 5.678], [-4.001, 6.019, 5.723], [-4.069, 10.032, 5.689], [-7.968, 6.025, 5.663], [-6.018, 2.022, 7.032], [-2.036, 1.99, 7.042], [-9.966, 6.0, 7.056], [-6.116, 10.041, 7.11], [-6.014, 6.043, 7.165], [-1.987, 6.019, 7.172], [2.005, 6.02, 7.208], [-5.976, 3.97, 8.528], [-2.014, 8.122, 8.547], [-10.083, 4.038, 8.539], [-2.038, 3.929, 8.541], [-10.038, 7.926, 8.573], [2.036, 8.115, 8.604], [-6.024, 8.071, 8.613], [-8.018, 3.408, 9.881], [-0.007, 3.551, 10.004], [-4.052, 4.077, 10.03], [-8.067, 7.521, 10.06], [-4.002, 8.506, 10.049], [-0.006, 8.34, 10.084], [0.014, 0.518, 10.072], [-2.123, 6.11, 10.922], [1.901, 6.083, 11.01], [-6.325, 10.165, 11.191], [-5.871, 6.028, 11.513], [-2.199, 2.297, 11.652], [-5.852, 2.145, 11.678], [-10.315, 6.14, 12.092], [-8.229, 4.028, 12.413], [-8.324, 8.386, 12.487], [-0.164, 7.671, 12.684], [-3.645, 4.328, 13.572], [-1.056, 5.283, 13.608], [2.268, 8.058, 13.612], [-4.12, 9.813, 13.62], [-6.193, 8.157, 13.697], [1.961, 5.165, 14.874], [-3.656, 7.086, 14.927], [-6.712, 11.14, 14.966], [-7.09, 5.182, 14.992], [-0.507, 9.288, 15.193], [-1.208, 2.865, 15.245], [-10.186, 6.13, 15.998], [-4.146, 4.194, 16.151], [-0.886, 6.13, 16.12], [-3.574, 10.177, 16.123], [-6.93, 8.165, 16.175], [2.315, 8.018, 16.201], [-8.32, 10.089, 17.68], [-2.226, 8.16, 17.661], [0.528, 4.116, 17.645], [-8.92, 4.138, 17.607], [-5.506, 6.171, 17.693], [-2.899, 2.122, 17.8], [0.725, 7.137, 18.571], [-5.235, 9.166, 18.524], [-2.533, 5.157, 18.543], [0.133, 1.067, 18.463], [-8.566, 7.087, 18.501], [-5.914, 3.173, 18.525], [-8.234, 10.151, 20.92], [-2.248, 8.178, 20.93], [0.423, 4.072, 20.835], [-8.979, 4.085, 20.926], [-5.514, 6.173, 20.96], [-2.874, 2.148, 20.982], [0.709, 7.117, 21.71], [-5.157, 9.214, 21.857], [-2.483, 5.188, 21.827], [0.19, 1.131, 21.797], [-8.626, 7.075, 21.674], [-5.936, 3.104, 21.755]]}, "structure_relaxed_in_r2scan": {"lattice_angstrom": [[4.013, 8.027, 0.0], [-12.04, 4.013, 0.0], [6.325, -0.879, 40.893]], "species": ["Ag", "Ag", "Ag", "Ag", "Ag", "Ag", "Ca", "Ca", "Ca", "Ca", "Ca", "Ca", "Ge", "Ge", "Ge", "Ge", "Ge", "Ca", "Ge", "Ge", "Ge", "Ca", "Ca", "Ca", "Ca", "Ca", "Ca", "Ge", "Ge", "Ge", "Ge", "Ge", "Ge", "Ge", "Ge", "Ge", "Ge", "Ge", "Ge", "Ge", "Ge", "Ge", "Ge", "Ge", "Ge", "Ge", "Ge", "Ge", "Ge", "Ge", "Ge", "Ge", "Ge", "Ge", "Ge", "Ge", "Ge", "Ge", "Ge", "Ge", "Ge", "Ge", "Ge", "Ge", "Ge", "Ge", "Ge", "Ge", "Ge", "Ge", "Ge", "Ge", "Ge", "Ge", "Ge", "Ge", "Ge", "Ge", "Ge", "Ge", "Ge", "Ge", "Ge", "Ge", "Ge", "Ge", "Ge", "Ge", "Ge", "Ge", "Ge", "Ge", "Ge", "Ge", "Ge", "Ge", "Ge", "Ge", "Ge", "Ge", "Ge", "Ge", "Ge", "Ge", "Ge", "Ge", "Ge", "Ge", "Ge", "Ge", "Ge", "Ge", "Ge", "Ge", "Ge", "Ge", "Ge", "Ge", "Ge", "Ge", "Ge", "Ge", "Ge", "Ge", "Ge", "Ge", "Ge", "Ge", "Ge", "Ge", "Ge", "Ge", "Ge", "Ge", "Ge", "Ge", "Ge", "Ge", "Ge", "Ca", "Ca", "Ca", "Ca", "Ca", "Ca", "Ca", "Ge", "Ge", "Ge", "Ge", "Ge", "Ge", "Ge", "Ge", "Ca", "Ca", "Ca", "Ca", "Ca", "Ca", "Ag", "Ag", "Ag", "Ag", "Ag", "Ag", "Ag", "Ag", "Ag", "Ag", "Ag", "Ag", "Ca", "Ca", "Ca", "Ca", "Ca", "Ca", "Ca", "Ca", "Ca", "Ca", "Ca", "Ca", "Ag", "Ag", "Ag", "Ag", "Ag", "Ag"], "cartesian_positions_angstrom": [[-4.297, 5.924, -17.747], [-1.548, 1.963, -17.715], [-6.962, 10.06, -17.583], [-7.444, 4.039, -17.511], [1.921, 4.087, -17.452], [-0.989, 7.945, -17.375], [-1.222, 4.957, -16.629], [-3.901, 9.006, -16.607], [-7.079, 7.07, -16.421], [-10.57, 5.029, -16.457], [-4.365, 2.868, -16.4], [2.218, 7.122, -16.196], [-1.206, 2.205, -15.216], [-4.277, 5.757, -15.204], [-6.236, 10.108, -15.083], [-8.124, 3.676, -15.009], [-2.265, 7.322, -14.848], [1.437, 3.916, -14.047], [-8.329, 6.028, -13.965], [-0.049, 6.498, -13.94], [-8.276, 10.284, -13.678], [-2.302, 4.348, -13.359], [-5.394, 7.846, -13.202], [-6.186, 4.164, -12.864], [2.014, 8.596, -12.85], [-10.128, 4.089, -12.48], [-1.82, 8.083, -12.042], [-3.996, 10.043, -11.545], [-0.006, 2.606, -11.473], [0.004, 5.362, -11.445], [-7.996, 9.266, -11.431], [-8.052, 6.563, -11.416], [-4.014, 2.656, -11.368], [-4.027, 5.548, -11.278], [2.04, 5.882, -10.058], [-5.953, 9.926, -10.04], [-1.986, 2.162, -9.971], [-10.083, 6.146, -9.956], [-6.082, 2.166, -9.937], [-6.056, 5.988, -9.922], [-1.989, 5.875, -9.891], [2.015, 8.019, -8.687], [-10.085, 3.994, -8.643], [-1.953, 8.054, -8.595], [-5.974, 8.011, -8.512], [2.017, 4.035, -8.431], [-6.1, 4.054, -8.417], [-1.993, 3.99, -8.359], [3.991, 8.024, -7.181], [0.043, 8.012, -7.169], [-3.961, 8.017, -7.126], [-8.128, 4.011, -7.094], [-7.984, 8.03, -7.08], [-4.055, 4.022, -7.047], [0.029, 4.007, -7.01], [-0.001, 1.967, -5.675], [0.009, 6.045, -5.67], [-8.04, 6.018, -5.673], [-8.025, 10.054, -5.693], [-4.011, 1.981, -5.688], [-4.005, 6.036, -5.665], [-4.02, 10.025, -5.686], [-6.02, 10.033, -4.257], [-10.033, 6.02, -4.257], [-6.02, 2.007, -4.257], [-6.02, 6.02, -4.257], [2.007, 6.02, -4.257], [-2.007, 2.007, -4.257], [-2.007, 6.02, -4.257], [-10.033, 4.013, -2.838], [-10.033, 8.027, -2.838], [-6.02, 4.013, -2.838], [-6.02, 8.027, -2.838], [2.007, 8.027, -2.838], [-2.007, 4.013, -2.838], [-2.007, 8.027, -2.838], [-4.013, 8.027, -1.419], [-8.027, 4.013, -1.419], [0.0, 8.027, -1.419], [-4.013, 4.013, -1.419], [-8.027, 8.027, -1.419], [0.0, 0.0, -1.419], [0.0, 4.013, -1.419], [-4.013, 10.033, 0.0], [-8.027, 6.02, 0.0], [-4.013, 2.007, 0.0], [-4.013, 6.02, 0.0], [-8.027, 10.033, 0.0], [0.0, 2.007, 0.0], [0.0, 6.02, 0.0], [-2.007, 6.02, 1.419], [-6.02, 2.007, 1.419], [2.007, 6.02, 1.419], [-2.007, 2.007, 1.419], [-6.02, 6.02, 1.419], [-6.02, 10.033, 1.419], [-10.033, 6.02, 1.419], [-2.007, 8.027, 2.838], [-6.02, 4.013, 2.838], [2.007, 8.027, 2.838], [-2.007, 4.013, 2.838], [-6.02, 8.027, 2.838], [-10.033, 4.013, 2.838], [-10.033, 8.027, 2.838], [0.0, 4.013, 4.257], [0.0, 8.027, 4.257], [-8.027, 8.027, 4.257], [0.0, 0.0, 4.257], [-4.013, 4.013, 4.257], [-4.013, 8.027, 4.257], [-8.027, 4.013, 4.257], [0.014, 6.026, 5.722], [-4.026, 2.004, 5.625], [-8.069, 10.028, 5.676], [0.011, 2.0, 5.682], [-3.999, 6.014, 5.718], [-4.053, 10.03, 5.69], [-7.976, 6.028, 5.65], [-6.012, 2.026, 7.034], [-2.046, 1.997, 7.042], [-9.966, 6.008, 7.039], [-6.095, 10.039, 7.104], [-6.021, 6.044, 7.14], [-1.985, 6.005, 7.167], [2.015, 6.013, 7.186], [-5.978, 3.987, 8.514], [-2.015, 8.112, 8.524], [-10.067, 4.047, 8.516], [-2.057, 3.919, 8.554], [-10.027, 7.922, 8.567], [2.032, 8.108, 8.584], [-6.034, 8.06, 8.598], [-8.012, 3.447, 9.869], [0.007, 3.447, 9.977], [-4.082, 4.099, 10.042], [-8.061, 7.495, 10.042], [-4.002, 8.422, 10.023], [-0.008, 8.291, 10.07], [0.032, 0.588, 10.036], [-2.11, 6.079, 10.902], [1.934, 6.106, 11.021], [-6.288, 10.169, 11.163], [-5.838, 6.058, 11.54], [-2.263, 2.285, 11.65], [-5.893, 2.094, 11.608], [-10.337, 6.172, 12.213], [-8.236, 4.049, 12.412], [-8.29, 8.396, 12.463], [-0.181, 7.627, 12.705], [-3.528, 4.401, 13.553], [-0.987, 5.224, 13.579], [2.211, 8.045, 13.612], [-4.148, 9.866, 13.625], [-6.192, 8.194, 13.716], [1.984, 5.153, 14.842], [-3.648, 7.126, 14.903], [-6.749, 11.149, 14.948], [-7.132, 5.235, 15.003], [-0.518, 9.328, 15.183], [-1.201, 2.847, 15.27], [-10.199, 6.136, 15.958], [-4.118, 4.23, 16.14], [-0.871, 6.145, 16.096], [-3.558, 10.169, 16.122], [-6.931, 8.178, 16.19], [2.29, 8.005, 16.197], [-8.348, 10.081, 17.67], [-2.222, 8.154, 17.634], [0.565, 4.147, 17.62], [-8.924, 4.137, 17.566], [-5.484, 6.191, 17.668], [-2.894, 2.128, 17.794], [0.716, 7.163, 18.585], [-5.214, 9.17, 18.523], [-2.51, 5.154, 18.551], [0.141, 1.074, 18.448], [-8.555, 7.07, 18.502], [-5.907, 3.185, 18.513], [-8.226, 10.161, 20.924], [-2.268, 8.174, 20.942], [0.44, 4.064, 20.839], [-9.0, 4.083, 20.936], [-5.501, 6.172, 20.978], [-2.875, 2.162, 21.02], [0.675, 7.115, 21.752], [-5.169, 9.223, 21.893], [-2.456, 5.19, 21.85], [0.18, 1.136, 21.822], [-8.625, 7.086, 21.689], [-5.948, 3.102, 21.756]]}}], "notes_on_the_results": {"notes": ["at electron barriers under 0.28 eV the Fermi level is inside r²SCAN's own conduction band, whose electrons may hold the barrier up", "in its cell the two crystals have mixed, so the interface isn't abrupt: the barrier there is that of the mixed layer found, and not of the contact's own crystal and face, and the interface energy includes the heat of that reaction, as far as this thin cell and short search let it go", "the search could add or remove atoms at the chemical potentials given, as if from a reservoir, and the interface energy includes what that gained; had the two crystals been their only source, with pure elements left over, the same cells would give −0.60 J/m², or less if those elements reacted in turn"]}, "run_times": ["structure search with the learned potential PET-MAD, 3 runs (145 to 190 atoms): 565 to 1,186 s each on 16 vCPUs (AMD EPYC).", "r²SCAN relaxation in our DFT code (190 atoms): 327 s on 60 vCPUs (AMD EPYC).", "r²SCAN single point in our DFT code (190 atoms): 1,037 s on 60 vCPUs (AMD EPYC)."]}